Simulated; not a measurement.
{"series": "Co(0001) | about 7.5 N atoms per nm² | another conductor", "what_changes": "that conductor, and with it the match of the lattices", "about": "These values are gathered from the members' own records, and the series may have further members that aren't given here. A pair of members is compared in the methods that have both. The methods disagree on it if two put it in opposite orders, each by more than any stated margin, and it's otherwise too close to tell if one is within that margin. Signs are counted likewise. A percentage is null where the mean size is within the margin. Agreement between methods doesn't show that they're right.", "quantities": [{"quantity": "the specific resistance at 300 K, in fΩ m²", "methods_and_checks": ["Landauer transmission at zero bias between perfect leads, by plane-wave DFT, with every method on one structure. The value is 1/G − (1/G₁ + 1/G₂)/2, where G₁ and G₂ are the ballistic conductances of the two leads alone. In a magnet each spin's resistance is found alone, and the two are combined in parallel. A join with foreign atoms is in the lowest form that was found with the conductors' faces free to rearrange, and not as a process would leave it. Leads of one conductor are aligned or twinned, so their clean join has no ordinary grain boundary and little or no resistance, whereas two conductors' has its own. Its values can differ twofold between nearly tied forms, or between repeats. This method missed its lab check. On sharp joins of 27 pairs of elemental metals, the main method differed from the resistances measured in cold, mostly sputtered multilayers by a factor of 1.8 on average, with 16 too high, and several off by over threefold. A magnet counted by a quarter of the sum of its two spins' resistances. Without the 4 pairs that mix most in those samples the mean factor was 1.6. Where two pairs' measurements differ by over 75%, it ordered them rightly 83% of the time. Through a layer of h-BN it was many orders of magnitude under the one measurement, whose transferred sheet may not have been in clean contact. We found no usable measurement for a conducting liner, a residue or a compound's join."], "members": [{"member": "Cu(111)"}, {"member": "Co(0001)"}, {"member": "Ru(0001)"}]}, {"quantity": "the least work of separation that was found, with the foreign atoms free to take either face, in J/m²", "methods_and_checks": ["Plane-wave DFT, at 0 K, with the other methods as single points. A join with foreign atoms is in the lowest form that was found with the conductors' faces free to rearrange, and not as a process would leave it. Leads of one conductor are aligned or twinned, so their clean join has no ordinary grain boundary and little or no resistance, whereas two conductors' has its own. Its values can differ twofold between nearly tied forms, or between repeats. The work of separation is the least that was found for a cut at the join, with the foreign atoms free to take any place on either face, so a fast crack may need more. The leads' atoms only relax after each such move, though that can rebuild a face. None comes from or goes to the bulk on parting, so the faces keep any vacancies of the join. Works of adhesion missed our lab check, on 12 similar pairs, nearly all with Cu. Clean cells at 0 K differed from the measurements, most of which were made hot, by 99% of their size on average (10 too high)."], "members": [{"member": "Cu(111)"}, {"member": "Co(0001)"}, {"member": "Ru(0001)"}]}]}